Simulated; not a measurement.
{"formula": "C3H3KN10O2", "space_group": "P-1", "property": "spin–orbit splittings at the band edges", "method": {"name": "r²SCAN with spin–orbit coupling", "program": "dft", "known_error": "In our tests on 11 semiconductors with no atom heavier than tellurium, r²SCAN's split-off energies were typically 5% under the measured ones (in Carrier and Wei, arXiv:cond-mat/0403409), while its gaps are usually too narrow, and its spin splittings have had only one test against measurement (Sakano et al., arXiv:1205.3005)."}, "notes": ["The bands, and so the gap, were made self-consistent with spin–orbit coupling, with no atom moved.", "The crystal has an inversion, which with time reversal keeps every level twofold, so no band's spins are split.", "Coordinates of k are in the reciprocal axes of the conventional cell.", "The remaining notes are on the crystal's structure and ground state.", "The gap in r²SCAN+rVV10 is typically 20 to 30% too narrow, by our tests."], "structure": {"cell": {"a": 5.351, "b": 7.669, "c": 11.424, "alpha": 97.29, "beta": 103.4, "gamma": 109.77}, "sites": [["K", "2i", 0.1589, 0.3338, 0.4215], ["C", "2i", 0.2794, 0.2765, 0.9195], ["C", "2i", 0.3975, 0.8226, 0.2996], ["C", "2i", 0.4766, 0.1971, 0.7963], ["O", "2i", 0.3118, 0.5739, 0.6534], ["O", "2i", 0.2635, 0.075, 0.2446], ["N", "2i", 0.0225, 0.3194, 0.1526], ["N", "2i", 0.0857, 0.3345, 0.0658], ["N", "2i", 0.136, 0.3714, 0.9696], ["N", "2i", 0.1771, 0.9369, 0.4067], ["N", "2i", 0.2307, 0.8001, 0.4516], ["N", "2i", 0.2809, 0.953, 0.3113], ["N", "2i", 0.3654, 0.7259, 0.388], ["N", "2i", 0.3569, 0.146, 0.9653], ["N", "2i", 0.348, 0.3148, 0.8164], ["N", "2i", 0.4817, 0.0962, 0.8841], ["H", "2i", 0.3175, 0.4928, 0.7127], ["H", "2i", 0.45, 0.7004, 0.6973], ["H", "2i", 0.4319, 0.0034, 0.1052]], "relaxed_in": "r²SCAN+rVV10", "starting_structure": "a calculated one from the Materials Cloud three-dimensional crystals database, as copied in the data set Massive Atomic Diversity"}, "values": {"r²SCAN_gap_without_the_coupling_eV": 3.16, "r²SCAN_gap_with_the_coupling_eV": 3.16, "valence_top_at": "zone-boundary point k = (−0.5, 0.5, 0.5)", "conduction_bottom_at": "zone-boundary point k = (0, 0, 0.5)", "valence_spin_splitting_meV": 0, "valence_spin_splitting_coefficient_α_eV_Å": 0, "conduction_spin_splitting_meV": 0, "conduction_spin_splitting_coefficient_α_eV_Å": 0}, "ground_state": {"method": "r²SCAN+rVV10", "program": "dft", "energy_above_hull_meV_per_atom": 392, "magnetic_order": "none"}, "notes_on_the_results": {"notes": ["Without the coupling, neither edge is a threefold level that lies clear of the other bands, so no split-off energy is given."]}, "run_times": {"this_property": ["r²SCAN single point, 2 runs (38 atoms): 7 s (24 k-points) and 16 s (105 k-points) on 16 vCPUs (AMD EPYC).", "r²SCAN single point with band energies, 2 runs (38 atoms, 24 k-points): 14 s (bands at 59 k-points) and 20 s (bands at 108 k-points) on 16 vCPUs (AMD EPYC).", "r²SCAN+SOC single point with band energies (38 atoms, 24 k-points, with a search for the band edges over many further k-points): 19 s on 16 vCPUs (AMD EPYC).", "Together these used 20 vCPU-minutes."]}}